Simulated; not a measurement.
{"formula": "PbGdCuSe3", "space_group": "Cmcm", "property": "Bader charges", "method": {"name": "r²SCAN+rVV10, with Bader's analysis of the density", "program": "our DFT code", "known_error": "In our tests on over 100 crystals, our DFT code's and VASP's mean charges of an element differed by 0.01 e in the median, and by about 0.3 e at most, in perchlorates, where our DFT code's match a calculation with all the electrons."}, "notes": ["A Bader charge is not an oxidation state: in a salt it's usually smaller, and in an alloy it also counts how the atoms share the space.", "Our own script averages the atoms' charges, and gives any maximum of the density on a bond between two like atoms of a non-metal or metalloid to those atoms.", "The values leave out spin–orbit coupling.", "The remaining notes are on the crystal's structure and ground state.", "The gap in r²SCAN+rVV10 is typically 20 to 30% too narrow, by our tests.", "With spin–orbit coupling a gap in r²SCAN+rVV10 is usually too narrow, so it needn't be nearer the real one than the gap without.", "r²SCAN+rVV10 can choose the wrong magnetic order, or give one to a crystal that really has none."], "values": {"mean_charges_e": {"Pb": 1.06, "Gd": 1.81, "Cu": 0.29, "Se": -1.05}, "mean_basin_volumes_Å3": {"Pb": 24.6, "Gd": 16.9, "Cu": 14.2, "Se": 29.8}}, "structure": {"cell": {"a": 4.053, "b": 13.448, "c": 10.639}, "sites": [["Pb", "4c", 0, 0.2428, 0.25], ["Gd", "4a", 0, 0, 0], ["Cu", "4c", 0, 0.5308, 0.25], ["Se", "4c", 0, 0.9212, 0.25], ["Se", "8f", 0, 0.3581, 0.5688]], "relaxed_in": "r²SCAN+rVV10", "starting_structure": "a calculated one, made by putting other elements into a structure from the Materials Project or the Crystallography Open Database and relaxing it with the learned potential PET-OMat"}, "ground_state": {"method": "r²SCAN+rVV10", "program": "our DFT code", "energy_above_hull_meV_per_atom": 2, "magnetic_order": "antiferromagnetic"}, "run_times": {"this_property": ["Our DFT code, r²SCAN+rVV10 single point with Bader charges (12 atoms, 144 k-points, spin-polarised): 33 s on 16 vCPUs (AMD EPYC)."]}}